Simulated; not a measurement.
{"formula": "LuVO4", "space_group": "I4_1/a", "property": "point defect", "of": {"defect": "V vacancy"}, "method": {"name": "HSE06 supercell at one k-point, with the atoms held where r²SCAN left them after a search in PBEsol, and corrected for its size", "program": "VASP 6.6.1, with our DFT code for the band gap and the permittivities, and pydefect 0.10.1 for the correction", "known_error": "This sort of defect wasn't checked systematically, but donors' levels deeper than 0.1 eV were 0.3 eV from measured ones on average, and anion vacancies' 0.5 eV."}, "notes": ["Charges from +3 to −5 were calculated, in a supercell of 60 atoms whose images lie 9.6 Å apart. There, at one mean-value k-point, away from Γ, VASP relaxed 59 defect structures with PBEsol, and then, with r²SCAN, the best at each charge that the defect held. A relaxation stops, often at its first step in the second functional, once it is predicted to gain under 4 meV more in the first or 8 meV in the second, and that gain is counted. One that runs out of steps may have up to 50 meV left. The size correction (after Kumagai and Oba) uses a static permittivity of 12.2 to 17.7 by axis.", "Only the nearest neighbours are listed, so longer bonds may be left out.", "In such a compound of V, HSE06's gap may be too wide as well as too narrow, and the levels' depths err with it.", "The remaining notes are on the crystal's structure and ground state.", "A real form can lie above another if it is made at high pressure or temperature. DFT can also misrank two forms, as r²SCAN puts rutile above anatase, and hcp Co above bcc.", "In our tests on thirteen oxides of pentavalent V, the gap in r²SCAN was from 13% narrower than the measured one to 30% wider, and more often wider."], "caution": "Some of these results are doubtful; see the notes after them.", "values": {"host_band_gap_eV": 4.17, "stable_charges": [2, 1, -1, -2, -5], "further_charges_may_be_stable": true, "transition_levels": [{"charges": "+2/+1", "above_valence_band_eV": 1.32, "below_conduction_band_eV": 2.86}, {"charges": "+1/-1", "above_valence_band_eV": 2.54, "below_conduction_band_eV": 1.63}, {"charges": "-1/-2", "above_valence_band_eV": 2.83, "below_conduction_band_eV": 1.35}, {"charges": "-2/-5", "above_valence_band_eV": 3.21, "below_conduction_band_eV": 0.96}]}, "structure": {"origin_choice": 2, "cell": {"a": 4.97, "c": 10.991}, "sites": [["Lu", "4a", 0, 0.25, 0.125], ["V", "4b", 0, 0.25, 0.625], ["O", "16f", 0.1502, 0.006, 0.2938]], "relaxed_in": "r²SCAN", "starting_structure": "a calculated one from the Materials Project"}, "ground_state": {"method": "r²SCAN", "program": "our DFT code", "energy_above_hull_meV_per_atom": 21, "magnetic_order": "none"}, "notes_on_the_results": {"notes": ["VASP then ran HSE06 on nine of the defect's structures and on the perfect cell, with the atoms held. Those are the states that were stable in r²SCAN or might become so, and the hybrid hasn't tested any other charge. The valence-band top is the perfect cell's highest level, moved by r²SCAN's step from its k-point to the true top, and the gap of 4.2 eV is HSE06's by our DFT code.", "As the Fermi level rises through the gap, the defect's charge goes from +2 to +1, then −1, then −2, then −5. (+2/+1) lies 1.32 eV above the valence-band top and 2.86 eV below the conduction-band bottom. (+1/−1) lies 2.54 eV above the valence-band top and 1.63 eV below the conduction-band bottom. It takes more than one electron at once (negative U), and there the charge 0 lies 0.15 eV higher. (−1/−2) lies 2.83 eV above the valence-band top and 1.35 eV below the conduction-band bottom. (−2/−5) lies 3.21 eV above the valence-band top and 0.96 eV below the conduction-band bottom. It takes more than one electron at once (negative U), and there the charge −3 lies 0.07 eV higher and −4 lies 0.28 eV higher.", "Counting from the valence-band top, the study from r²SCAN's energies, in the same gap, has (+3/+2) at 0.19 eV; (+2/+1) at 1.55 eV; (+1/0) at 2.14 eV; (0/−1) at 2.48 eV; (−1/−2) at 2.65 eV; (−2/−5) at 3.02 eV.", "At a charge of −5, its 4 nearest O (at first 1.72 Å away) move about 0.4 Å outwards. At a charge of −2, with one unpaired electron and 92% of the atoms' spin on two O, one O atom nearby moves 1.2 Å, and then has 1 O at 1.33 Å. At a charge of −1, one O atom nearby moves 2.0 Å, into the empty site, and then has 2 O at 1.46 Å. At a charge of +1, one O atom nearby moves 1.4 Å towards the site, and then has 2 O at 1.44 Å, while one other O atom moves 1.4 Å towards the site, and 4 atoms have between them formed 3 O–O bonds of 1.44 Å. At a charge of +2, with one unpaired electron and 83% of the atoms' spin on three O, one O atom nearby moves 2.0 Å, into the empty site, and then has 1 O at 1.29 Å, while one other O atom moves 1.5 Å towards the site, and 4 atoms have between them formed 2 O–O bonds of 1.29 Å.", "At a charge of +3, HSE06 leaves a force of 1.5 eV/Å, net of any in the perfect cell, on an atom of a localised state that misses being stable by 0.35 eV, so that state might gain up to some tenths of an eV by relaxing.", "At a charge of −3 or above, the vacancy's holes can bond the anions around it in many ways. So further starting structures brought those anions together, or moved one towards the empty site. The most promising new structures, if any, were also relaxed in r²SCAN, and count where it finds them clearly lower. A still lower one isn't ruled out. At a charge of −5 the correction for the cell's size is 4.3 eV. It takes the charge as a point, and hasn't been tested here at so high a charge, so what rests on that state is less sure than usual.", "The study in r²SCAN has these doubts, which the hybrid hasn't tested. With the Fermi level at the conduction-band bottom, Lu on V's site and a distant vacancy of Lu together cost 2.8 eV less, so there this vacancy may turn into such a pair.", "The remaining notes are on the crystal's structure and ground state.", "The crystal's relaxation began in space group C2/c with 12 atoms in the primitive cell, and ended within 0.03 Å of the higher symmetry of space group I4_1/a.", "The crystal lies 21 meV per atom above another structure of this formula, a measured one (COD 9013518) in space group I4_1/amd."]}, "run_times": {"this_property": ["Our DFT code, r²SCAN single point (12 atoms, 75 k-points): 6 s on 4 vCPUs (AMD EPYC).", "Our DFT code, HSE06 single point with band energies (12 atoms, 75 k-points, bands at 2 k-points): 39 s on 16 vCPUs (AMD EPYC).", "Our DFT code, r²SCAN single point with band energies (12 atoms, 128 k-points, bands at 4 k-points): 9 s on 4 vCPUs (AMD EPYC).", "Our DFT code, r²SCAN DFPT Γ-point phonons, permittivity and Born charges with their ground state (12 atoms, 128 k-points, further k-points of its own for the field's response): 24 s on 16 vCPUs (AMD EPYC).", "pydefect, finite-size charge corrections, 77 runs: 2 to 4 s each on 4 vCPUs, summing to 3.3 min.", "Its runs, timed or not, include those on the perfect crystal, and the semilocal search for the defect's structures."]}}